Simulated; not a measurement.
{"formula": "VRuIr", "space_group": "Cmcm", "property": "Mössbauer parameters", "of": {"nucleus": "193Ir"}, "method": {"name": "r²SCAN", "program": "dft", "known_error": "These runs use's own PAW data, which differ from the ground state's."}, "notes": ["Spin–orbit coupling is left out, which can move the gradients at and beside Ir. In our tests it moved some heavy elements' by next to nothing, and Bi's in Bi₂Se₃ by over half."], "structure": {"cell": {"a": 2.718, "b": 13.996, "c": 4.292}, "sites": [["V", "4c", 0, 0.1076, 0.25], ["Ru", "4c", 0, 0.7749, 0.25], ["Ir", "4c", 0, 0.4394, 0.25]], "relaxed_in": "r²SCAN", "starting_structure": "a calculated one from the Alexandria database"}, "values": {"sites": {"Ir": {"isomer_shift_mm_per_s": 1.31, "quadrupole_splitting_mm_per_s": 1.16, "Vzz_1e21_V_per_m2": 7.32, "asymmetry": 0.42, "Vzz_axis": "along b"}}}, "ground_state": {"method": "r²SCAN", "program": "dft", "energy_above_hull_meV_per_atom": 96, "magnetic_order": "none"}, "notes_on_the_results": {"notes": ["The parameters are for atoms at rest. Velocities are for the γ ray of 73 keV. The splitting has the sign of eQVzz, for the ground level's tabulated quadrupole moment Q of +751 mb (Stone, IAEA, INDC(NDS)-0833, 2021).", "By Löwdin's projections in the DFT code, Ir's d orbitals hold 7.91 electrons, and dxy + dx²−y² − (dxz + dyz)/2 − dz² is +0.02, with z along the axis of Vzz. These counts move charge from anions to cations, so they compare only between sites with like neighbours, and to about 0.03 electron. A positive imbalance makes Vzz more positive, but uneven p orbitals, which aren't counted, often outweigh it.", "The isomer shift is against Ir metal, from the density at the nucleus by a straight line that is fitted to the measured shifts of 7 sites. So few sites make the known error itself unsure, and five of them are complex ions, which we calculated in salts of our own choice."]}, "run_times": {"this_property": ["r²SCAN single point with electric field gradients (6 atoms, 4,680 k-points): 40 s on 4 vCPUs (Intel Xeon).", "r²SCAN single point with electric field gradients on a coarser k-mesh as a check (6 atoms, 2,250 k-points): 30 s on 4 vCPUs (Intel Xeon).", "r²SCAN single point (6 atoms, 1,080 k-points): 17 s on 4 vCPUs (AMD EPYC).", "Together these used 5.8 vCPU-minutes."]}}